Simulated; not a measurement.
{"formula": "MnIr3Al2", "space_group": "P4/mmm", "property": "magnetic ground state among collinear orders", "method": {"name": "r²SCAN", "program": "dft", "known_error": "On metals of V to Ni other than oxides and halides in our tests, it told rightly whether a magnet has a net moment or is an antiferromagnet in 82 of 96, made strong magnets' net moments 14% too large on average, and gave moments to 13 of 22 that have no magnetic order. Its competing phases and elements may have used any of our builds. Put on one zero, their energies agreed within 0.13 meV per atom in nine of ten, but about one magnetic run in fifty ended in another state."}, "notes": ["The moments are spins alone, and a site's is that within a sphere whose radius is about 0.4 of its atom's shortest bond.", "A label such as Ir2 counts that element's sites, in the structure's order.", "The values with spin–orbit coupling rest on a further run, with no atom moved and the spins started along c. All the others leave it out.", "Plain r²SCAN's moments in the antiferromagnetic metals that we tested were about right where the measured ones are large, but 1 to 2 μB too high where those are about 2 μB or less. Plain r²SCAN also gives moments, small or large, to many metals that have no magnetic order."], "caution": "Some of these results are doubtful; see the notes after them.", "structure": {"cell": {"a": 3.009, "c": 9.052}, "sites": [["Mn", "1a", 0, 0, 0], ["Ir", "1d", 0.5, 0.5, 0.5], ["Ir", "2h", 0.5, 0.5, 0.175], ["Al", "2g", 0, 0, 0.3324]], "relaxed_in": "r²SCAN", "starting_structure": "a calculated one from the Alexandria database"}, "values": {"magnetic_order": "antiferromagnetic", "kind_of_order_is_decided_in_this_method": true, "net_moment_μB_per_formula_unit": 0.0, "site_moments_μB": {"Mn": [3.9, -3.9], "Ir2": [0.26, -0.26]}, "with_spin_orbit": {"sizes_of_spin_moments_μB": {"Mn": 3.89, "Ir": {"from": 0.0, "to": 0.25}}}, "without_it_on_the_same_k_points": {"sizes_of_spin_moments_μB": {"Mn": 3.91, "Ir": {"from": 0.0, "to": 0.26}}}, "list_of_orders": [{"order": "the ground state's order (spins opposed in none of the Mn–Mn pairs at 3.01 Å, none at 4.25 Å and all at 9.07 Å)", "energy_meV_per_magnetic_atom": -25}, {"order": "spins opposed in half of the Mn–Mn pairs at 3.01 Å, half at 4.25 Å and none at 9.07 Å", "energy_meV_per_magnetic_atom": -18.6}, {"order": "parallel spins", "energy_meV_per_magnetic_atom": 0}, {"order": "spins opposed in half of the Mn–Mn pairs at 3.01 Å, all at 4.25 Å and all at 9.07 Å", "energy_meV_per_magnetic_atom": 26}, {"order": "spins opposed in all of the Mn–Mn pairs at 3.01 Å, none at 4.25 Å and none at 9.07 Å", "energy_meV_per_magnetic_atom": 31}]}, "ground_state": {"method": "r²SCAN", "program": "dft", "energy_above_hull_meV_per_atom": 15}, "notes_on_the_results": {"notes": ["By their coarse meshes of k-points, the list's energies can be several meV off.", "The crystal lies 15 meV per atom above another structure of this formula, one built by analogy with a form of MnNi₃Al₂, in space group P-3m1.", "Spins are parallel out to 9.03 Å, and opposed in all of the Mn–Mn pairs at 9.05 Å and in none at 9.52 Å. The spins form alternating (001) layers, 9.1 Å apart.", "This is the lowest state found from seven collinear starts. The list's distances and energies, per Mn, are from rougher runs with fewer k-points, on the structure relaxed from parallel spins. With the two compared states relaxed and with the full k-points, this state lies 23 meV per Mn below parallel spins. The list leaves out further states, from +37 up.", "By our own fit to the orders' energies, the couplings compete. So a non-collinear order, which this search leaves out, is likely to be lower."]}}